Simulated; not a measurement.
{"formula": "C7H9BrClNO4", "space_group": "P-1", "property": "spin–orbit splittings at the band edges", "method": {"name": "r²SCAN with spin–orbit coupling", "program": "dft", "known_error": "In our tests on 11 semiconductors with no atom heavier than tellurium, r²SCAN's split-off energies were typically 5% under the measured ones (in Carrier and Wei, arXiv:cond-mat/0403409), while its gaps are usually too narrow, and its spin splittings have had only one test against measurement (Sakano et al., arXiv:1205.3005)."}, "notes": ["The bands, and so the gap, were made self-consistent with spin–orbit coupling, with no atom moved.", "The crystal has an inversion, which with time reversal keeps every level twofold, so no band's spins are split.", "Coordinates of k are in the reciprocal axes of the conventional cell.", "The remaining notes are on the crystal's structure and ground state.", "In a crystal of molecules, the gap in r²SCAN+rVV10 was typically 35 to 45% narrower than by G₀W₀ in our tests."], "structure": {"cell": {"a": 4.838, "b": 6.668, "c": 15.793, "alpha": 99.02, "beta": 96.03, "gamma": 102.65}, "sites": [["C", "2i", 0.0241, 0.2682, 0.2016], ["C", "2i", 0.0102, 0.8866, 0.673], ["C", "2i", 0.0825, 0.1173, 0.2469], ["C", "2i", 0.1167, 0.5836, 0.7656], ["C", "2i", 0.1581, 0.7417, 0.6412], ["C", "2i", 0.2135, 0.5854, 0.6854], ["C", "2i", 0.3698, 0.428, 0.6502], ["H", "2i", 0.0317, -0.0022, 0.3644], ["H", "2i", 0.0664, 0.7369, 0.9302], ["H", "2i", 0.157, 0.4667, 0.8029], ["H", "2i", 0.1945, 0.0036, 0.2202], ["H", "2i", 0.1939, 0.1464, 0.096], ["H", "2i", 0.2555, 0.408, 0.1147], ["H", "2i", 0.2525, 0.3338, 0.5887], ["H", "2i", 0.3991, 0.3254, 0.6959], ["H", "2i", 0.4206, 0.4943, 0.3635], ["O", "2i", 0.1786, 0.1917, 0.9345], ["O", "2i", 0.3434, 0.6647, 0.9975], ["O", "2i", 0.4609, 0.6807, 0.1478], ["O", "2i", 0.4688, 0.9928, 0.0942], ["N", "2i", 0.1072, 0.2706, 0.1154], ["Br", "2i", 0.2966, 0.7639, 0.534], ["Cl", "2i", 0.4758, 0.2131, 0.9243]], "relaxed_in": "r²SCAN+rVV10", "starting_structure": "a measured one from the Crystallography Open Database"}, "values": {"r²SCAN_gap_without_the_coupling_eV": 4.19, "r²SCAN_gap_with_the_coupling_eV": 4.18, "valence_top_at": "zone-boundary point k = (0.5, −0.5, 0)", "conduction_bottom_at": "zone-boundary point k = (0, 0.5, 0)", "valence_spin_splitting_meV": 0, "valence_spin_splitting_coefficient_α_eV_Å": 0, "conduction_spin_splitting_meV": 0, "conduction_spin_splitting_coefficient_α_eV_Å": 0}, "ground_state": {"method": "r²SCAN+rVV10", "program": "dft", "energy_above_hull_meV_per_atom": 539, "magnetic_order": "none"}, "notes_on_the_results": {"notes": ["Without the coupling, neither edge is a threefold level that lies clear of the other bands, so no split-off energy is given.", "The remaining notes are on the crystal's structure and ground state.", "Its volume ends 7% smaller than in the measured structure from which it began. The calculation leaves out thermal and zero-point expansion."]}, "run_times": {"this_property": ["r²SCAN single point, 2 runs (46 atoms): 7 s (24 k-points) and 21 s (96 k-points) on 16 vCPUs.", "r²SCAN single point with band energies, 2 runs (46 atoms, 24 k-points): 16 s (bands at 36 k-points) and 25 s (bands at 83 k-points) on 16 vCPUs.", "r²SCAN+SOC single point with band energies (46 atoms, 24 k-points, with a search for the band edges over many further k-points): 29 s on 16 vCPUs (AMD EPYC).", "Together these used 26 vCPU-minutes."]}}